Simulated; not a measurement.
{"material": "amorphous SiO₂/largely crystalline HfO₂ with an oxide layer of 50% P and 50% Y", "family": "dipole layers between amorphous silica and largely crystalline hafnia", "design": {"dopant": "P", "codopant": "Y", "share": 50}, "added_cations_1e14_per_cm2": {"P": 3.63, "Y": 3.63}, "method": "Learned potentials made this structure. NEP89 quenched the two films, and PET-MAD relaxed them, and then, with every mass set to 25 u, melted the middle of the stack at 5000 K, held it at 3200 K for 4.5 ps, cooled it to 1400 K in 9 ps and then to 100 K, and relaxed it. r²SCAN at 500 eV (PAW, Γ point, dipole correction) then relaxed it for up to 12 steps, towards 0.12 eV/Å. Atoms tagged 0 stayed where the potentials put them, and those tagged 2 moved as one body. A threshold shift is the vacuum step of a blank, which is the same stack with a layer of HfO₂, less this stack's. In trials with P alone, no chain of bonds joined the silica to the hafnia in 3 of 16 cells. The shift of such a cell is that of two separate faces with the oxide between them, and not of a bonded gate stack.", "check_against_measurements": "This method missed its check: for six elements, differences between mean shifts were 0.32 V off, where 0.25 was allowed and predicting no change gives 0.44. That supports a large change's direction, and not its size. The other quantities are unchecked. No measured shift was compared for P. Measured with Y alone, in other stacks: −0.14 V for 0.1 nm of its oxide, and −0.22 V for 0.7 nm (Zheng et al., IEEE Transactions on Electron Devices, 2022).", "limits": "There is no silicon channel, gate metal or fixed charge, and the layer was put at the interface by hand. The potentials have no explicit long-range electrostatics. PET-MAD's energies favour large dipoles more than r²SCAN's do, so it probably exaggerates differences between layers. The slab's free faces can set its gap.", "note": "This is one small glass. Its step scatters by about 0.8 V from glass to glass, so only the mean of many is a prediction. A state's shares are as the DFT code divides it among the atoms, and another division would give other shares.", "caution": "Some of these results are doubtful; see the notes after them.", "zero_of_the_shifts": "The blank only adds HfO₂ to HfO₂, which should shift nothing, yet its vacuum step lies 0.26 ± 0.05 V from that of the stack with no layer, for an unknown cause. So the zero of these shifts is unsure by about that much, and those from the blank were mostly more negative than the measured ones.", "threshold_shift_of_all_cells_V": {"mean": -0.352, "standard_error": 0.103, "cells": 126, "mean_from_the_stack_with_no_layer": -0.091}, "r2SCAN": {"vacuum_step_hafnia_less_silica_eV": -2.629, "slab_gap_eV": 3.773, "highest_filled_state_shares": {"O": 0.95, "Si": 0.03, "Hf": 0.0, "Y": 0.02, "P": 0.0}, "lowest_empty_state_shares": {"O": 0.39, "Si": 0.0, "Hf": 0.61, "Y": 0.0, "P": 0.0}, "threshold_shift_V": 0.63, "largest_force_left_eV_per_angstrom": 0.083, "dopants": {"P": {"effective_coordination_number": 3.86, "oxygen_bond_angstrom": 1.537, "share_of_its_oxygens_on_Si": 0.2, "share_of_its_oxygens_on_Hf": 0.47}, "Y": {"effective_coordination_number": 4.85, "oxygen_bond_angstrom": 2.217, "share_of_its_oxygens_on_Si": 0.39, "share_of_its_oxygens_on_Hf": 0.5}}, "Si_O_Si_bridges": 43, "oxygens_on_one_Si": 10, "O_O_bonds": 0}, "HSE06_on_that_structure": {"vacuum_step_hafnia_less_silica_eV": -2.8, "slab_gap_eV": 4.843}, "structure_from_the_learned_potentials": {"cell_angstrom": [10.5, 10.5, 30.0], "elements": "O O O O Si O O Si O O O Si O O Si O O Si O O O O O O O O O O Si O Si O Si O O Si O Si O O O O Si O Si O O Si O O Si Si Si O O Si O O O O O Si Si O Si Si O Si Si Si O O O O O O O O O O O Hf Hf O Hf Hf O O O O O O O O O O O O O Hf O Hf O Hf O O O Hf O O O O Hf O O O O O Hf O Hf O Hf Hf Hf Hf Hf Hf Hf Hf O O O Hf Hf O O Hf O O O Hf O Hf O O O O O Y P O O O P P Y Y O O O O O O O O Y P", "tags": "101111010100111100110011010010011000100010010101010101110000000101001001112111112221212111222121222222121211122211112212112111112122122222221112111111111111111111111111", "positions_angstrom": [[1.258, 1.796, 10.126], [8.316, 8.392, 5.53], [5.087, 1.916, 16.569], [0.995, 10.398, 12.034], [0.634, 1.493, 11.619], [8.524, 3.413, 12.912], [6.318, 6.711, 5.351], [5.751, 0.36, 12.423], [1.421, 1.264, 5.605], [6.293, 9.402, 12.954], [6.534, 1.057, 6.03], [5.37, 5.598, 6.043], [3.745, 9.914, 10.138], [4.286, 5.147, 9.702], [8.811, 7.625, 10.855], [9.517, 1.625, 11.428], [9.181, 1.003, 5.671], [1.27, 0.757, 8.902], [4.237, 0.591, 12.882], [6.543, 1.652, 13.086], [0.269, 9.429, 5.806], [5.67, 9.144, 5.838], [7.646, 7.321, 11.946], [3.434, 7.546, 9.062], [2.613, 5.385, 7.646], [5.008, 7.835, 11.244], [7.86, 4.992, 8.207], [8.038, 2.604, 7.388], [6.191, 7.901, 12.354], [3.978, 0.631, 5.806], [2.709, 4.539, 6.262], [9.099, 6.325, 9.974], [3.668, 8.337, 10.444], [3.137, 3.019, 6.559], [5.168, 0.045, 8.103], [8.206, 8.943, 8.43], [1.014, 9.766, 9.572], [0.126, 0.5, 6.189], [1.202, 4.577, 5.67], [2.591, 0.856, 7.975], [1.401, 2.197, 12.814], [9.595, 8.329, 7.852], [6.825, 8.054, 6.112], [5.99, 0.38, 10.804], [2.78, 1.459, 6.474], [4.344, 2.026, 9.7], [8.992, 4.563, 5.868], [6.772, 1.932, 16.674], [10.44, 6.802, 5.877], [7.133, 3.122, 10.754], [10.389, 5.257, 6.35], [0.989, 9.082, 11.049], [3.793, 6.082, 8.487], [10.218, 8.168, 11.406], [9.529, 3.842, 10.198], [7.234, 2.948, 13.756], [3.939, 5.173, 5.374], [8.042, 10.459, 7.865], [7.034, 8.044, 7.741], [0.086, 0.824, 7.801], [4.993, 6.322, 7.444], [9.786, 8.22, 6.236], [7.77, 4.099, 6.858], [8.156, 8.856, 10.011], [9.235, 4.966, 9.077], [4.824, 0.509, 9.625], [6.305, 4.276, 6.199], [5.329, 0.082, 6.48], [8.633, 2.995, 11.282], [7.97, 1.132, 6.753], [10.423, 5.112, 7.985], [2.304, 8.174, 11.301], [10.456, 9.154, 18.632], [1.775, 3.24, 20.402], [5.706, 7.124, 24.595], [0.283, 5.489, 19.715], [4.269, 3.758, 20.974], [8.502, 5.713, 18.29], [7.019, 4.127, 20.356], [3.359, 5.668, 19.102], [8.469, 1.873, 22.832], [1.749, 8.87, 24.221], [4.335, 0.121, 23.122], [5.243, 1.686, 19.39], [9.583, 3.623, 23.122], [5.399, 5.411, 20.274], [5.747, 5.367, 22.639], [9.444, 3.458, 20.921], [7.054, 0.33, 16.884], [5.828, 5.684, 18.264], [8.148, 7.119, 24.647], [2.896, 0.12, 24.645], [3.22, 5.371, 22.833], [4.802, 5.435, 15.33], [0.456, 7.122, 24.593], [4.044, 0.151, 21.113], [5.706, 3.62, 24.596], [0.499, 8.869, 22.636], [2.897, 3.62, 24.649], [1.748, 5.37, 24.221], [8.148, 0.12, 24.645], [7.001, 8.869, 24.222], [2.329, 8.559, 13.99], [1.749, 1.868, 24.221], [0.567, 8.169, 15.818], [0.497, 5.371, 22.635], [9.897, 0.03, 21.088], [0.252, 8.727, 20.52], [4.385, 7.038, 21.081], [3.22, 1.872, 22.832], [8.471, 8.87, 22.832], [8.468, 5.371, 22.831], [4.121, 6.022, 17.202], [1.883, 7.605, 20.622], [7.38, 2.626, 17.982], [2.76, 7.236, 16.219], [8.148, 3.622, 24.648], [5.747, 1.862, 22.639], [1.958, 5.339, 20.518], [0.496, 1.862, 22.637], [3.438, 1.924, 20.256], [9.387, 7.375, 20.972], [7.0, 1.869, 24.223], [7.141, 8.672, 20.597], [3.564, 8.815, 20.425], [8.784, 5.392, 20.176], [0.174, 1.87, 20.441], [8.75, 10.193, 18.057], [4.334, 3.622, 23.125], [7.006, 2.175, 19.868], [2.897, 7.12, 24.646], [5.748, 8.868, 22.638], [3.148, 9.31, 18.569], [9.585, 0.121, 23.12], [7.0, 5.37, 24.223], [3.22, 8.87, 22.832], [0.456, 3.622, 24.591], [4.335, 7.122, 23.122], [5.707, 0.122, 24.594], [0.456, 0.121, 24.593], [7.67, 0.215, 19.841], [7.359, 6.909, 17.279], [5.455, 8.957, 19.674], [9.585, 7.121, 23.12], [5.724, 6.778, 13.487], [3.622, 3.977, 17.0], [7.244, 5.962, 15.369], [5.426, 7.748, 16.931], [2.53, 9.783, 16.046], [5.09, 9.706, 17.656], [2.116, 8.386, 15.455], [3.055, 1.808, 18.074], [7.734, 8.471, 18.66], [7.382, 2.626, 15.342], [6.034, 5.648, 14.498], [9.772, 9.101, 15.496], [5.082, 3.584, 10.792], [1.439, 0.15, 17.831], [10.0, 1.31, 18.627], [9.548, 9.306, 14.072], [6.222, 4.313, 13.641], [8.66, 8.442, 16.368], [1.777, 0.607, 20.057], [2.777, 1.98, 15.629], [10.071, 10.414, 16.327], [7.032, 6.693, 20.595], [2.396, 0.52, 13.845], [3.605, 2.495, 16.773]]}, "structure_after_r2SCAN": {"cell_angstrom": [10.5, 10.5, 30.0], "elements": "O O O O Si O O Si O O O Si O O Si O O Si O O O O O O O O O O Si O Si O Si O O Si O Si O O O O Si O Si O O Si O O Si Si Si O O Si O O O O O Si Si O Si Si O Si Si Si O O O O O O O O O O O Hf Hf O Hf Hf O O O O O O O O O O O O O Hf O Hf O Hf O O O Hf O O O O Hf O O O O O Hf O Hf O Hf Hf Hf Hf Hf Hf Hf Hf O O O Hf Hf O O Hf O O O Hf O Hf O O O O O Y P O O O P P Y Y O O O O O O O O Y P", "tags": "101111010100111100110011010010011000100010010101010101110000000101001001112111112221212111222121222222121211122211112212112111112122122222221112111111111111111111111111", "positions_angstrom": [[1.208, 1.816, 10.104], [8.316, 8.392, 5.53], [4.907, 2.177, 16.461], [0.953, 10.436, 11.992], [0.538, 1.51, 11.566], [8.514, 3.442, 12.881], [6.318, 6.711, 5.351], [5.726, 0.412, 12.393], [1.421, 1.264, 5.605], [6.23, 9.446, 12.953], [6.534, 1.057, 6.03], [5.37, 5.598, 6.043], [3.717, 9.95, 10.122], [4.274, 5.186, 9.727], [8.808, 7.63, 10.857], [9.423, 1.602, 11.385], [9.181, 1.003, 5.671], [1.27, 0.757, 8.902], [4.216, 0.693, 12.847], [6.533, 1.687, 13.065], [0.269, 9.429, 5.806], [5.67, 9.144, 5.838], [7.63, 7.366, 11.959], [3.412, 7.554, 9.04], [2.613, 5.385, 7.646], [5.026, 7.893, 11.167], [7.86, 4.992, 8.207], [8.038, 2.604, 7.388], [6.165, 7.956, 12.309], [3.978, 0.631, 5.806], [2.709, 4.539, 6.262], [9.074, 6.316, 9.992], [3.655, 8.368, 10.4], [3.137, 3.019, 6.559], [5.168, 0.045, 8.103], [8.206, 8.943, 8.43], [1.014, 9.764, 9.564], [0.126, 0.5, 6.189], [1.202, 4.577, 5.67], [2.591, 0.856, 7.975], [1.262, 2.255, 12.765], [9.595, 8.329, 7.852], [6.825, 8.054, 6.112], [5.974, 0.399, 10.784], [2.78, 1.459, 6.474], [4.324, 2.045, 9.681], [8.992, 4.563, 5.868], [6.573, 2.083, 16.591], [10.44, 6.802, 5.877], [7.092, 3.15, 10.743], [10.389, 5.257, 6.35], [0.984, 9.089, 11.042], [3.793, 6.082, 8.487], [10.225, 8.158, 11.402], [9.518, 3.838, 10.194], [7.193, 3.017, 13.691], [3.939, 5.173, 5.374], [8.042, 10.459, 7.865], [7.034, 8.044, 7.741], [0.086, 0.824, 7.801], [4.993, 6.322, 7.444], [9.786, 8.22, 6.236], [7.77, 4.099, 6.858], [8.164, 8.863, 10.012], [9.235, 4.966, 9.077], [4.806, 0.531, 9.604], [6.305, 4.276, 6.199], [5.329, 0.082, 6.48], [8.591, 3.006, 11.252], [7.97, 1.132, 6.753], [10.423, 5.112, 7.985], [2.315, 8.205, 11.297], [10.195, 9.407, 18.515], [1.577, 3.478, 20.247], [5.487, 7.389, 24.451], [0.101, 5.711, 19.593], [4.016, 4.063, 20.859], [8.324, 5.931, 18.165], [6.823, 4.387, 20.227], [3.178, 5.922, 18.944], [8.249, 2.137, 22.688], [1.529, 9.134, 24.077], [4.116, 0.385, 22.978], [5.06, 2.104, 19.35], [9.363, 3.887, 22.978], [5.206, 5.665, 20.129], [5.528, 5.632, 22.495], [9.217, 3.679, 20.78], [6.757, 0.464, 16.768], [5.661, 5.895, 18.126], [7.929, 7.383, 24.503], [2.677, 0.385, 24.502], [3.0, 5.636, 22.69], [4.734, 5.44, 15.241], [0.236, 7.387, 24.449], [3.868, 0.396, 20.957], [5.487, 3.885, 24.453], [0.279, 9.133, 22.492], [2.677, 3.885, 24.505], [1.529, 5.635, 24.077], [7.928, 0.384, 24.501], [6.781, 9.134, 24.078], [2.1, 8.754, 13.912], [1.529, 2.133, 24.077], [0.504, 8.543, 15.912], [0.277, 5.636, 22.491], [9.692, 0.296, 20.958], [0.038, 8.977, 20.388], [4.188, 7.303, 20.934], [3.0, 2.136, 22.689], [8.251, 9.134, 22.688], [8.249, 5.636, 22.687], [3.968, 6.148, 17.047], [1.668, 7.845, 20.519], [7.235, 2.716, 17.91], [2.619, 7.365, 16.063], [7.928, 3.886, 24.505], [5.527, 2.127, 22.495], [1.782, 5.594, 20.376], [0.277, 2.126, 22.493], [3.233, 2.177, 20.133], [9.208, 7.609, 20.844], [6.78, 2.133, 24.079], [6.828, 8.939, 20.391], [3.343, 9.066, 20.265], [8.596, 5.646, 20.045], [-0.014, 2.112, 20.282], [8.506, 10.442, 17.941], [4.114, 3.886, 22.981], [6.844, 2.424, 19.824], [2.677, 7.384, 24.503], [5.528, 9.133, 22.495], [2.828, 9.455, 18.429], [9.366, 0.386, 22.976], [6.78, 5.635, 24.079], [3.0, 9.135, 22.688], [0.237, 3.887, 24.447], [4.115, 7.387, 22.978], [5.487, 0.386, 24.451], [0.236, 0.385, 24.449], [7.436, 0.412, 19.755], [7.205, 7.117, 17.137], [5.182, 9.187, 19.399], [9.366, 7.386, 22.976], [5.628, 6.842, 13.424], [3.352, 4.147, 16.919], [7.156, 6.06, 15.288], [5.26, 7.886, 16.716], [2.625, 9.93, 15.953], [4.703, 9.816, 17.303], [2.014, 8.58, 15.383], [2.896, 1.941, 17.962], [7.541, 8.681, 18.517], [7.261, 2.76, 15.295], [5.965, 5.706, 14.411], [9.643, 9.329, 15.414], [5.047, 3.604, 10.77], [1.211, 0.344, 17.683], [9.804, 1.531, 18.496], [9.539, 9.433, 13.968], [6.197, 4.396, 13.539], [8.525, 8.632, 16.233], [1.574, 0.82, 19.915], [2.594, 2.124, 15.534], [9.82, 10.689, 16.2], [6.838, 6.948, 20.444], [2.337, 0.658, 13.739], [3.408, 2.67, 16.67]]}, "notes_on_the_results": {"known_limit": "The melt's height was fixed by an assumed volume for each oxide, mostly near its crystal's, so the added thickness largely repeats that input, and says little about which volumes suit a glass. Also, the blank's own HfO₂ opens about two Si–O–Si bridges a cell, and leaves about four more oxygens on one Si, so a gain in bridges against the blank needn't mean that a layer makes any. "}, "run_times": ["melt and quench of 2 cells with the learned potential PET-MAD, 64 runs (168 atoms): 2,067 to 4,628 s each on 4 vCPUs (AMD EPYC, Intel Xeon).", "r²SCAN relaxation, 128 runs (168 atoms): 126 to 1,154 s each on 16 vCPUs (AMD EPYC, Intel Xeon).", "HSE06 single point, 4 runs (168 atoms): 426 to 1,003 s each on 16 vCPUs (AMD EPYC, Intel Xeon)."]}